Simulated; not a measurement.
{"formula": "CaCu2Si2", "space_group": "I4/mmm", "property": "electron–phonon coupling and superconductivity", "method": {"name": "Harmonic phonons and their coupling to the electrons by linear response in r²SCAN, without spin–orbit coupling, and then the isotropic Eliashberg equations, with an assumed μ* of 0.13, the conventional value (arXiv:cond-mat/9604124), which we take at the phonons' root mean square energy", "program": "dft", "known_error": "In our tests on 39 superconductors it gave 0.3 to 5.5 times the measured transition temperature, and typically 1.3 times, on 20 its λ was typically 1.5 times the value inferred from experiment, and a few metals that hardly superconduct, or don't, got transitions of up to 12 K."}, "notes": ["The mesh of phonons stands for a supercell 11 Å wide. The electrons' smearing of 0.4 eV, with which the phonons were calculated, can hide a weak charge-density wave. For the sums over the Fermi surface, the phonons and their coupling were interpolated onto a much denser mesh.", "A transition temperature of zero means that none was found down to 0.1 K."], "caution": "Some of these results are doubtful; see the notes after them.", "values": {"electron_phonon_coupling_lambda": 0.27, "lambda_by_the_element_that_moves": {"Ca": 0.03, "Cu": 0.12, "Si": 0.12}, "three_lowest_branches_share_of_lambda_percent": 31, "most_strongly_coupled_share_of_the_zone_that_gives_half_of_lambda_percent": 46, "superconducting_temperature_K": 0.0, "superconducting_temperature_at_other_mu_star_K": {"0.10": 0, "0.16": 0}, "superconducting_temperature_anisotropic_K": 0.0, "sommerfeld_coefficient_with_phonon_enhancement_mJ_per_K2_per_mol_of_formula_units": 4.3, "states_of_both_spins_at_fermi_level_per_eV_per_atom": 0.29, "plasma_energy_eV": 6.0, "root_mean_square_fermi_speed_1e6_m_per_s": 0.87, "coupling_weighted_logarithmic_mean_phonon_energy_meV": 22, "coupling_weighted_root_mean_square_phonon_energy_meV": 29, "lambda_times_mean_square_phonon_energy_meV2": 230, "phonon_energy_below_which_half_of_lambda_lies_meV": 23, "highest_phonon_energy_meV": 51}, "structure": {"cell": {"a": 4.035, "c": 9.855}, "sites": [["Ca", "2a", 0, 0, 0], ["Cu", "4d", 0, 0.5, 0.25], ["Si", "4e", 0, 0, 0.3798]], "relaxed_in": "r²SCAN", "starting_structure": "a measured one from the Crystallography Open Database"}, "ground_state": {"method": "r²SCAN", "program": "dft", "energy_above_hull_meV_per_atom": 0, "magnetic_order": "none"}, "notes_on_the_results": {"notes": ["With an eighth of the points on the mesh for the Fermi surface, λ comes out 2% higher. The full mesh's density of states is within 3% of the converged one. The phonons' own mesh wasn't refined. At q = (0.5, 0, 0.5) in the reciprocal axes of the cell that is given, where a distortion would double the primitive cell, the phonons are merely interpolated, so an instability there could be missed."]}, "run_times": {"this_property": ["r²SCAN single point, 2 runs (5 atoms): 5 s (128 k-points) and 8 s (1,125 k-points) on 4 vCPUs (AMD EPYC).", "r²SCAN relaxation (5 atoms, 512 k-points, 5 steps): 10 s on 4 vCPUs (AMD EPYC).", "r²SCAN DFPT electron–phonon coupling with its ground state, Boltzmann resistivity and Eliashberg equations (5 atoms, 432 k-points, 16-point q-mesh, 8,192-point fine k- and q-mesh): 53 min on 16 vCPUs (AMD EPYC).", "Together these used 14 vCPU-hours."]}}